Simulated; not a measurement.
{"formula": "BaGa2Sb2", "space_group": "Pnma", "property": "surface energy and band edges", "of": {"face": "(2 0 1)", "termination": "Sb, with Ba at 0.18 Å and Ga at 1.29 Å beneath it as cut"}, "method": {"name": "r²SCAN+rVV10 on a slab, with HSE06 for the band edges that are marked so", "program": "dft", "known_error": "In our tests on ten faces, ionisation energies were on average 0.4 eV off in HSE06 and 0.8 in r²SCAN, and up to 1.1 and 1.7 too low (MgO), and seven faces' affinities 0.3 and 0.4 eV off on average, and up to 0.9 and 1.2; the surface energy is untested."}, "notes": ["The cut isn't flat, but goes round some atoms.", "The slab is bare and stoichiometric. A learned potential (PET-OMat) chose its cut and starting positions, from which r²SCAN+rVV10 relaxed it, with its middle held. A reconstruction may have been missed.", "The values leave out spin–orbit coupling."], "caution": "Some of these results are doubtful; see the notes after them.", "values": {"surface_energy_J_per_m2": 0.73, "ionisation_energy_eV": 3.81, "electron_affinity_eV": 3.57, "ionisation_energy_hse06_eV": 3.89, "electron_affinity_hse06_eV": 3.46, "gap_at_face_eV": 0.24, "tensile_surface_stress_averaged_over_directions_N_per_m": 0.9, "outer_atoms_move_out_from_slab_middle_A": {"Sb": 0.1}}, "structure": {"cell": {"a": 25.543, "b": 4.437, "c": 10.262}, "sites": [["Ba", "4c", 0.0382, 0.25, 0.2198], ["Ba", "4c", 0.2926, 0.25, 0.9492], ["Ga", "4c", 0.0349, 0.25, 0.6036], ["Ga", "4c", 0.0791, 0.25, 0.8214], ["Ga", "4c", 0.2848, 0.25, 0.2972], ["Ga", "4c", 0.3181, 0.25, 0.5314], ["Sb", "4c", 0.171, 0.25, 0.6995], ["Sb", "4c", 0.1857, 0.25, 0.1854], ["Sb", "4c", 0.4212, 0.25, 0.4725], ["Sb", "4c", 0.4302, 0.25, 0.9797]], "relaxed_in": "r²SCAN+rVV10", "starting_structure": "a measured one from the Crystallography Open Database", "slab": {"atoms": 120, "thickness_A": 24.0, "surface_cell": {"a": 4.44, "b": 32.77, "gamma": 90.0}}}, "ground_state": {"method": "r²SCAN+rVV10", "program": "dft", "energy_above_hull_meV_per_atom": 0, "magnetic_order": "none"}, "notes_on_the_results": {"notes": ["HSE06 was run on a mesh that is coarse for a slab with no gap, so its band edges are less sure.", "The cut breaks 13.8 Ba–Sb (3.52 to 3.79 Å) and 2.8 Ga–Sb (2.78 to 2.81 Å) bonds per nm², besides 1.4 Ba–Ga (3.58 Å) contacts, for the two new faces together.", "The remaining notes are on the crystal's structure and ground state.", "Learned potentials relaxed some other structures of this formula and put them higher, and DFT didn't calculate them, so one may still be lower.", "The ground state's band edges weren't searched for again with spin–orbit coupling, so its gap with that may be too wide.", "In r²SCAN+rVV10, a gap as narrow as this crystal's is often half the real one, or less."]}, "run_times": {"this_property": ["The learned potential PET-OMat, first guess at the structure, which DFT may not use (40 atoms): 13 s on 4 vCPUs (AMD EPYC).", "The learned potential PET-OMat, screening and relaxations of candidate slabs, 4 runs: from 2.6 min (at most 128 atoms, 1 face) to 9.2 min (at most 128 atoms, 13 faces) on 16 vCPUs (AMD EPYC), summing to 20 min.", "r²SCAN+rVV10 single point, 15 runs: from 17 s (40 atoms, 8 k-points, cell with vacuum) to 7.2 min (120 atoms, 26 k-points, cell with vacuum) on 16 vCPUs, summing to 33 min.", "r²SCAN+rVV10 relaxation in a fixed cell, 9 runs (cell with vacuum): from 38 s (40 atoms, 15 k-points, 6 steps) to 8.2 min (120 atoms, 18 k-points, 7 steps) on 16 vCPUs, summing to 31 min.", "r²SCAN+rVV10 single point with band energies, 6 runs: from 17 s (40 atoms, 18 k-points, bands at 1 k-point) to 15 min (200 atoms, 6 k-points, bands at 9 k-points, cell with vacuum) on 16 vCPUs (AMD EPYC), summing to 35 min.", "HSE06 single point with band energies (40 atoms, 6 k-points, bands at 3 k-points): 54 s on 32 vCPUs (AMD EPYC).", "HSE06 single point with band energies, 4 runs (40 atoms, 6 k-points): from 1.9 min to 2.2 min (both of those: bands at 8 k-points) on 32 vCPUs (AMD EPYC), summing to 8.2 min.", "HSE06 single point, 3 runs (cell with vacuum): from 3.0 min (40 atoms, 8 k-points) to 13 min (80 atoms, 5 k-points) on 16 vCPUs (AMD EPYC), summing to 19 min.", "Together these used 41 vCPU-hours.", "These runs were for 4 cuts of its faces together."]}}